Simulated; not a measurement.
{"formula": "Ag2Zn2TeO6", "space_group": "C2/m", "property": "lattice thermal conductivity", "of": {"temperature_K": 600}, "method": {"name": "the phonons' Boltzmann equation with three-phonon, four-phonon and isotope scattering, and wave-like tunnelling between branches, on forces from r²SCAN", "program": "The DFT code, phono3py 4.13 and FourPhonon 1.3, with our own scripts for the force constants", "known_error": "In our tests near 300 K, some in PBEsol, crystals that were too anharmonic for this method or had imaginary modes came out at 0.3 to 4 times the measured value."}, "notes": ["The crystal is taken as perfectly ordered, and any mixing of its elements on one kind of site, as in a solid solution, would usually lower the conductivity, and greatly if their masses differ widely.", "An element's sites are numbered in the order in which the structure lists them.", "Wavevectors q are in the reciprocal axes of the conventional cell.", "The values leave out spin–orbit coupling.", "The remaining notes are on the crystal's structure and ground state.", "r²SCAN puts Cu's and Ag's filled d levels too high, so such a compound's gap is typically 0.8 to 1.5 eV too narrow, and can close."], "caution": "Some of these results are doubtful; see the notes after them.", "values": {"conductivity_W_per_m_K": null}, "structure": {"cell": {"a": 5.334, "b": 9.18, "c": 6.292, "beta": 96.48}, "sites": [["Ag", "4g", 0, 0.1637, 0], ["Zn", "4h", 0, 0.3376, 0.5], ["Te", "2c", 0, 0, 0.5], ["O", "4i", 0.3253, 0, 0.661], ["O", "8j", 0.1267, 0.1571, 0.3302]], "relaxed_in": "r²SCAN", "starting_structure": "a calculated one from the Alexandria database"}, "ground_state": {"method": "r²SCAN", "program": "dft", "energy_above_hull_meV_per_atom": 30, "magnetic_order": "none"}, "notes_on_the_results": {"notes": ["The conductivity isn't settled, since at 600 K the calculated widths of its phonons are on average 10.3% of their frequencies, and we trust this perturbation theory only up to 8%. Without four-phonon scattering, whose calculated rates are unsure once they are so high, the mean width would be 6.2%. The fitted force constants give no imaginary phonon.", "The solution itself came to 2.56 W/(m K), as a mean over directions. That and the figures below may be far off, and count as no values. In our tests, crystals that were too anharmonic mostly came out at 0.4 to 0.9 times their measured conductivities, but CuI at 4 times. The force constants were fitted to the forces in 128 randomly displaced supercells, with Born charges found by perturbation theory with r²SCAN.", "By direction, the solution came to 2.18 W/(m K) along a, 2.01 along b and 3.40 along c, and its principal values are 2.01, 2.13 and 3.53. The lowest lies along b.", "The heat capacity is 2.79 MJ/(m³ K). In displacements as large as classical thermal motion's, the cubic forces are 22% of the harmonic ones. The strongest bonds set that figure, which says little of a loosely held atom. Over all the modes, most of which carry little heat, the phonons' widths are on average 10.3% of their frequencies, and would be 6.2% without four-phonon scattering. Four-phonon collisions make 24% of the scattering of those that carry the heat.", "Half of the heat is carried by phonons below 39 cm⁻¹, and nine tenths below 177, in a spectrum that reaches 688. Half is carried by free paths of over 16 nm, in modes that hold 0.69% of the heat capacity. Half is carried by phonons that are faster than 2.9 km/s, and half by those that live longer than 6.9 ps. These medians follow whichever modes still carry the heat, so more scattering can raise them.", "By frequency, in steps of 25 cm⁻¹ from zero, the shares of the heat are 25, 33, 6, 8, 8, 6, 3, 3, 1 and 1%, with 4% above 250. By branch, counted from the lowest at each wavevector, the first 6 carry 36, 17, 7, 2, 4 and 3%, and the other 27 together 30%.", "These are the 8 modes with the largest shares of the heat on this mesh of 810 wavevectors, each with its number of equivalent wavevectors, its frequency, speed and lifetime, and their joint share: branch 1 at q = (1/9, 0, 0), ×2, 11 cm⁻¹, 4.5 km/s, 56 ps, 6.8%; branch 1 at q = (1/9, 1/5, 0), ×4, 14 cm⁻¹, 3.6 km/s, 35 ps, 4.6%; branch 2 at q = (1/9, 0, −1/9), ×2, 26 cm⁻¹, 5.3 km/s, 17 ps, 2.5%; branch 1 at q = (2/9, 1/5, −1/9), ×4, 25 cm⁻¹, 3.4 km/s, 23 ps, 2.0%; branch 1 at q = (2/9, 0, −1/9), ×2, 23 cm⁻¹, 3.7 km/s, 30 ps, 1.7%; branch 1 at q = (1/9, 1/5, −1/9), ×4, 25 cm⁻¹, 3.1 km/s, 18 ps, 1.6%; branch 3 at q = (0, 0, 1/9), ×2, 34 cm⁻¹, 5.7 km/s, 9.2 ps, 1.4%; branch 1 at q = (2/9, 1/5, 0), ×4, 25 cm⁻¹, 3.5 km/s, 14 ps, 1.3%. The modes nearest Γ also stand for the longer waves that the mesh misses, so their shares, and those of the lowest frequencies, depend on the mesh. The four-phonon rates are sampled at random, so the lifetime and share of a mode that is scattered mostly that way can be far off.", "It would be 46% higher without four-phonon scattering, the same with one isotope of each element, and the same by relaxation times. Tunnelling between modes gives 17% of it, or 0.44 W/(m K), which is left out of the shares of the heat above. Our own correction for the longest sound waves, which phono3py's mesh samples poorly, gives 10% of the conductivity. In grains of 100 nm, whose walls scatter every phonon, it is 2.05 W/(m K), or 80% as much. That includes 0.44 W/(m K) of tunnelling, which was calculated again with the walls' scattering added to the modes' widths. Of the heat in those grains, tunnelling aside, half is carried below 65 cm⁻¹ and nine tenths below 193, and the lowest three branches carry 49%. With tunnelling, the conductivity within such a grain is 1.89 W/(m K) along a, 1.77 along b and 2.44 along c. Tunnelling isn't calculated again for the mean values without four-phonon scattering and with one isotope of each element, but is held at 0.44 W/(m K).", "By the fitted force constants, the lowest optical mode at Γ is 57 cm⁻¹, moving the atoms mostly along a, with 61% of its kinetic energy on Ag, 17% on Zn and 13% on Te; and the lowest mode of the waves that double the cell, at q = (0, 0, 1/2), is 15 cm⁻¹, moving the atoms mostly along a, with 38% of its kinetic energy on Zn, 36% on Te and 26% on O (16% on O2). Under 40 cm⁻¹ the fit can be off by tens of cm⁻¹, and can hide a weak instability. A mode can be low because its atoms are heavy, so these shares needn't show which atom is held most loosely.", "At 600 K its phonons are strongly damped. Heat then also shifts their frequencies, which is left out, and can change the value by a third or more.", "In its harmonic spectrum, by frozen waves, a mode at Γ or on the zone's boundary is too soft, beside the calculation's noise, to be sure of its frequency or that it's real."]}, "run_times": {"this_property": ["Drawing of randomly displaced supercells: 2 s on 4 vCPUs (AMD EPYC).", "r²SCAN single point, 68 runs: from 6 s (44 atoms, 12 k-points) to 17 s (55 atoms, 18 k-points) on 16 vCPUs (AMD EPYC), summing to 12 min.", "r²SCAN single point, 64 runs: from 16 s (33 atoms, 12 k-points) to 31 s (33 atoms, 18 k-points) on 4 vCPUs (AMD EPYC), summing to 25 min.", "r²SCAN DFPT permittivity and Born charges with their ground state (11 atoms, 180 k-points, further k-points of its own for the field's response): 60 s on 16 vCPUs (AMD EPYC).", "phono3py and FourPhonon, phonon Boltzmann transport with three-phonon scattering and randomly sampled four-phonon processes, after a fit of force constants to given forces (11 atoms, 810 three-phonon q-points): 7.5 min on 16 vCPUs (Intel Xeon).", "Together these used 7.1 vCPU-hours."]}}